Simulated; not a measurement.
{"formula": "Mg2IrGe", "space_group": "P6_3/mmc", "property": "orbital make-up of the electronic states", "method": {"name": "r²SCAN, with Löwdin's projections of the states", "program": "our DFT code", "known_error": "In our tests on 61 crystals, our DFT code and VASP agreed within 0.05 eV on a centre and 1 point on a share nine times in ten, but another choice of orbitals often changes a share by 10 to 60% of itself, and typically moves a centre by 0.1 eV, or by 0.3 for an early metal's d and 0.7 for a metal's p."}, "notes": ["Our DFT code projects the states on free atoms' orbitals, made orthogonal by Löwdin's method, and our own script averages over energy, so counts and shares are approximate.", "A shell's centre is the mean energy of the middle 80% of its filled states, over all its element's atoms, and its marks are the means around their 10% and 90% points. Its count includes its share of the bonds, so a formally empty shell has one too.", "Energies are from the Fermi level, and states are counted down to −12 eV, or −17 for Ge 4s and Ge 4p. A shell may have gaps between its marks, so its centre is a mean and needn't be a level. Weight in a distant band can pull a mark far out, and the centre too.", "Densities of states are of both spins, and are converged to about 5%, except beside narrow peaks and in dips. Those at the Fermi level are averaged over about 0.1 eV, so beside a steep edge they take in its tail.", "The rest of the states lies in shells that aren't named, such as most elements' outer s, or in no orbital, as between the atoms. Most metals' empty p shells aren't projected on, so their neighbours' counts and shares take in part of that weight.", "These states are calculated without spin–orbit coupling, which would split Ir 5d."], "values": {"filled_shells": {"Ir 5d": {"electrons_per_atom": 8.4, "centre_eV": -2.82, "lower_mark_eV": -4.8, "upper_mark_eV": -1.1}, "Ge 4s": {"electrons_per_atom": 1.6, "centre_eV": -9.29, "lower_mark_eV": -10.6, "upper_mark_eV": -4.0}, "Ge 4p": {"electrons_per_atom": 3.4, "centre_eV": -3.65, "lower_mark_eV": -5.9, "upper_mark_eV": -0.6}}, "states_at_the_fermi_level_per_eV_per_atom": 0.26, "mean_states_per_eV_per_atom_in_ranges_from_the_fermi_level": {"−1.5 to 0 eV": 0.5, "−0.3 to 0 eV": 0.41, "0 to 0.3 eV": 0.18, "0 to 1.5 eV": 0.17}, "shares_at_the_fermi_level_percent": {"Ge 4p": 33, "Ir 5d": 33, "Ge 4s": 3, "the rest": 31}, "states_at_the_fermi_level_per_eV_per_atom_of_its_element": {"Ir 5d": 0.34, "Ge 4s": 0.036, "Ge 4p": 0.34}}, "structure": {"cell": {"a": 4.27, "c": 8.745}, "sites": [["Mg", "4f", "1/3", "2/3", 0.5821], ["Ir", "2c", "1/3", "2/3", 0.25], ["Ge", "2b", 0, 0, 0.25]], "relaxed_in": "r²SCAN", "starting_structure": "a calculated one from the Open Quantum Materials Database"}, "ground_state": {"method": "r²SCAN", "program": "our DFT code", "energy_above_hull_meV_per_atom": 0, "magnetic_order": "none"}, "notes_on_the_results": {"notes": ["Within 1.5 eV of the Fermi level the density of states, per eV and atom and averaged over about 0.1 eV, is highest (0.61) at −1.25 eV. It stays above half of that from −1.68 to −0.03 eV, which reaches beyond those 1.5 eV. Within 1.5 eV of the Fermi level it is lowest (0.13) at +0.65 eV."]}, "run_times": {"this_property": ["Our DFT code, r²SCAN single point with density of states (8 atoms, 400 k-points, 2,592-point k-mesh for the density of states): 24 s on 4 vCPUs (AMD EPYC)."]}}